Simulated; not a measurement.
{"formula": "BaSc4Si5O17", "space_group": "P2_1/m", "property": "band gap", "method": {"name": "HSE06, without phonons or spin–orbit coupling, but for the values that name the coupling", "program": "dft"}, "notes": ["Coordinates of k are in the reciprocal axes of the conventional cell."], "values": {"band_gap_eV": 6.44, "gap_type": "indirect", "valence_top_at": "Γ", "conduction_bottom_at": "zone-boundary point k = (0.5, 0, −0.5)", "least_direct_gap_eV": 6.49, "least_direct_gap_at": "zone-boundary point k = (0.5, 0, −0.5)", "band_gap_with_spin_orbit_eV": 6.44}, "structure": {"cell": {"a": 5.311, "b": 19.442, "c": 6.601, "beta": 107.36}, "sites": [["Ba", "2e", 0.2332, 0.25, 0.3081], ["Sc", "4f", 0.3062, 0.0372, 0.6131], ["Sc", "4f", 0.3615, 0.6597, 0.0348], ["Si", "2e", 0.0568, 0.25, 0.7724], ["Si", "4f", 0.1976, 0.063, 0.0885], ["Si", "4f", 0.2343, 0.6319, 0.5065], ["O", "2a", 0, 0, 0], ["O", "2e", 0.3616, 0.25, 0.9154], ["O", "2e", 0.8431, 0.25, 0.9033], ["O", "4f", 0.0145, 0.1833, 0.616], ["O", "4f", 0.0251, 0.1303, 0.0968], ["O", "4f", 0.0898, 0.5596, 0.5221], ["O", "4f", 0.3743, 0.0746, 0.9253], ["O", "4f", 0.3768, 0.6687, 0.73], ["O", "4f", 0.386, 0.036, 0.3191], ["O", "4f", 0.4296, 0.6274, 0.3568]], "relaxed_in": "r²SCAN", "starting_structure": "a guess, made by putting other elements into another crystal's structure, and relaxing or resizing it with learned potentials"}, "ground_state": {"method": "r²SCAN", "program": "dft", "energy_above_hull_meV_per_atom": 0, "band_gap_eV": 5.01, "magnetic_order": "none"}, "notes_on_the_results": {"notes": ["Spin–orbit coupling doesn't change the gap in r²SCAN on this structure, and so is taken not to change HSE06's."], "on_the_method": {"known_error": "In our tests on 19 crystals other than halides to which it gave over 6 eV, HSE06 missed the measured gap, mostly an edge of absorption, by 0.65 eV on average, and was usually too narrow."}}, "run_times": {"this_property": ["HSE06 single point with band energies (54 atoms, 10 k-points, bands at 7 k-points): 26 s on 32 vCPUs (AMD EPYC).", "r²SCAN+SOC single point with band energies (54 atoms, 20 k-points, with a search for the band edges over many further k-points): 72 s on 16 vCPUs (AMD EPYC).", "Together these used 33 vCPU-minutes.", "Of these, the runs added for a study of the band edges with spin–orbit coupling (methods run: r²SCAN+SOC) used 19 vCPU-minutes.", "A calculation may also rest on runs that weren't added for it."]}}